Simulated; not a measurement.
{"formula": "Ca4GaSb", "space_group": "Pnma", "property": "electric field gradients and quadrupole couplings", "method": {"name": "r²SCAN", "program": "dft", "known_error": "In our tests on 74 crystals, 83 quadrupole couplings of various elements lay typically 10% from the measured ones, and within 25% four times in five, though small ones can be far off."}, "notes": ["The gradients are for atoms at rest. Vzz is the tensor's principal value of largest size. A coupling is the size of eQVzz/h, for the isotope's tabulated quadrupole moment Q (Stone, IAEA, INDC(NDS)-0833, 2021). A site's number counts its element's sites in the structure's order.", "Spin–orbit coupling is left out, which can move the gradients at and beside Sb. In our tests it moved some heavy elements' by next to nothing, and Bi's in Bi₂Se₃ by over half."], "caution": "Some of these results are doubtful; see the notes after them.", "structure": {"cell": {"a": 8.102, "b": 4.862, "c": 18.623}, "sites": [["Ca", "4c", 0.0118, 0.25, 0.0647], ["Ca", "4c", 0.035, 0.25, 0.7796], ["Ca", "4c", 0.1324, 0.25, 0.354], ["Ca", "4c", 0.1433, 0.25, 0.5576], ["Ga", "4c", 0.2416, 0.25, 0.9341], ["Sb", "4c", 0.2603, 0.25, 0.192]], "relaxed_in": "r²SCAN", "starting_structure": "a guess, made by putting other elements into another crystal's structure, and relaxing or resizing it with learned potentials"}, "values": {"sites": {"Ca1": {"Vzz_1e21_V_per_m2": 1.1, "asymmetry": 0.92, "isotope": "43Ca", "quadrupole_coupling_size_MHz": 1.09, "highest_NQR_line_MHz": 0.211}, "Ca2": {"Vzz_1e21_V_per_m2": -0.044, "asymmetry": 0.3, "isotope": "43Ca", "quadrupole_coupling_size_MHz": 0.044, "highest_NQR_line_MHz": 0.009}, "Ca3": {"Vzz_1e21_V_per_m2": 2.52, "asymmetry": 0.5, "isotope": "43Ca", "quadrupole_coupling_size_MHz": 2.48, "highest_NQR_line_MHz": 0.518}, "Ca4": {"Vzz_1e21_V_per_m2": -1.63, "asymmetry": 0.77, "isotope": "43Ca", "quadrupole_coupling_size_MHz": 1.61, "highest_NQR_line_MHz": 0.323}, "Ga": {"Vzz_1e21_V_per_m2": -4.87, "asymmetry": 0.54, "isotope": "69Ga", "quadrupole_coupling_size_MHz": 20.1, "highest_NQR_line_MHz": 10.5}, "Sb": {"Vzz_1e21_V_per_m2": 6.98, "asymmetry": 0.47, "Vzz_axis": "along b", "isotope": "121Sb", "quadrupole_coupling_size_MHz": 91.6, "highest_NQR_line_MHz": 26.4}}}, "ground_state": {"method": "r²SCAN", "program": "dft", "energy_above_hull_meV_per_atom": 0, "magnetic_order": "none"}, "notes_on_the_results": {"notes": ["By Löwdin's projections, Sb's p orbital along the axis of Vzz holds 1.42 electrons, and the two across it 1.44 each on average. These counts move charge from anions to cations, so they compare only between sites with like neighbours, and to about 0.03 electron. In our tests an imbalance of under 0.2 electron followed the gradient poorly.", "Where the asymmetry is near 1, Vzz's sign and axis say little.", "The remaining notes are on the crystal's structure and ground state.", "The ground state's band edges weren't searched for again with spin–orbit coupling, so its gap with that may be too wide.", "In r²SCAN, a gap as narrow as this crystal's is often half the real one, or less."]}, "run_times": {"this_property": ["r²SCAN single point with electric field gradients (24 atoms, 48 k-points): 75 s on 4 vCPUs (Intel Xeon).", "r²SCAN single point (24 atoms, 48 k-points): 2.0 min on 4 vCPUs (Intel Xeon).", "Together these used 13 vCPU-minutes."]}}